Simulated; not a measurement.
{"formula": "K3Mo10O30", "space_group": "C2/m", "property": "relaxed structure and ground state", "method": {"name": "r²SCAN0", "program": "dft", "in_general": "The crystal is relaxed with density functional theory in a plane-wave PAW code, using r²SCAN0, a hybrid of r²SCAN with a quarter of exact exchange, with spin. DFT starts from a learned potential's guess (PET-MAD or PET-OMat) where that lies near the starting structure, and from the starting structure too where the guess goes far. A few collinear magnetic orders are tried wherever a moment survives, and the relaxation keeps the starting symmetry unless such an order lowers it. All this is at 0 K, for perfectly ordered crystals, without zero-point energy, spin–orbit coupling, a Hubbard U or long-range dispersion forces. Here r²SCAN relaxes each crystal first and searches its magnetic orders. r²SCAN0 then relaxes it again on a coarser k-mesh, and its energy is corrected to the usual mesh by the change that r²SCAN shows between the two. In HSE06, where we tested it, that leaves an error of about 2 meV per atom in an insulator, and up to 20 in a metal. Where both functionals give a crystal no moments and a gap of over 0.15 eV, and r²SCAN shows that the coarser mesh displaces its structure, that is corrected in the same way."}, "caution": "Some of these results are doubtful; see the notes after them.", "values": {"volume_Å3_per_atom": 13.99, "density_g_per_cm3": 4.3, "formation_energy_eV_per_atom": -2.068, "magnetic_order": "ferromagnetic", "net_spin_moment_μB_per_formula_unit": 1.0, "largest_atomic_spin_moment_μB": 0.19}, "structure": {"cell": {"a": 18.449, "b": 7.481, "c": 9.973, "beta": 119.08}, "sites": [["K", "2a", 0, 0, 0], ["K", "4i", 0.3148, 0, 0.7748], ["Mo", "4i", 0.2749, 0, 0.3271], ["Mo", "8j", 0.0785, 0.2437, 0.4565], ["Mo", "8j", 0.1386, 0.2507, 0.8464], ["O", "4e", 0.25, 0.25, 0], ["O", "4i", 0.0779, 0, 0.4883], ["O", "4i", 0.1415, 0, 0.829], ["O", "4i", 0.183, 0, 0.1646], ["O", "4i", 0.2512, 0, 0.4706], ["O", "4i", 0.344, 0, 0.1877], ["O", "4i", 0.411, 0, 0.5067], ["O", "8j", 0.039, 0.256, 0.6465], ["O", "8j", 0.091, 0.2797, 0.9497], ["O", "8j", 0.0983, 0.2426, 0.3105], ["O", "8j", 0.1848, 0.2582, 0.6596]], "relaxed_in": "r²SCAN0", "starting_structure": "a measured one from the Crystallography Open Database", "before_relaxation": {"space_group": "C2/m", "cell": {"a": 18.255, "b": 7.564, "c": 9.894, "beta": 117.6}, "sites": [["K", "2a", 0, 0, 0], ["K", "4i", 0.3118, 0, 0.7803], ["Mo", "4i", 0.2741, 0, 0.3264], ["Mo", "8j", 0.0795, 0.2446, 0.4572], ["Mo", "8j", 0.1385, 0.2501, 0.8463], ["O", "4e", 0.25, 0.25, 0], ["O", "4i", 0.0801, 0, 0.4891], ["O", "4i", 0.1412, 0, 0.8305], ["O", "4i", 0.1809, 0, 0.1633], ["O", "4i", 0.2502, 0, 0.474], ["O", "4i", 0.3437, 0, 0.187], ["O", "4i", 0.4109, 0, 0.5067], ["O", "8j", 0.0379, 0.254, 0.6459], ["O", "8j", 0.0884, 0.2821, 0.9508], ["O", "8j", 0.1014, 0.2444, 0.3085], ["O", "8j", 0.1853, 0.2578, 0.661]]}}, "measured": ["Measured at an unlisted temperature: a = 18.255 Å, b = 7.564 Å, c = 9.894 Å and β = 117.60° (Zeitschrift für Kristallographie 149, 127, 1979; COD 8103530). The relaxed volume is 0.6% smaller. In the measured cell, the relaxed fractional coordinates put every atom within 0.10 Å of its measured place."], "notes_on_the_results": {"notes": ["Relaxed K₃Mo₁₀O₃₀: space group C2/m, 43 atoms in the primitive cell, 13.99 Å³ per atom, 4.30 g/cm³", "Neighbours: K1 has 10 O (4 at 2.87, 2 at 2.95 and 4 at 3.27 Å) [2 more O at 3.75 Å]. K2 has 7 O at 2.67 to 2.94 Å [3 more O at 3.49 to 3.55 Å]. Mo1 has 6 O (2 at 1.68 to 1.69, 2 at 1.94 and 2 at 2.27 to 2.30 Å, the nearest two 105° apart) [MoO₆ octahedron, uneven bonds, angles 73 to 105°]. Mo2 has 6 O (5 at 1.67 to 2.02 and 1 at 2.34 Å) [MoO₆ octahedron, uneven bonds, angles 73 to 111°]. Mo3 has 6 O (1 at 1.66, 4 at 1.87 to 1.95 and 1 at 2.40 Å) [MoO₆ octahedron, uneven bonds, angles 72 to 104°]. O1, O2 and O3 have 2 Mo at 1.85 to 1.89 Å (160 to 180° apart). O4 and O5 have 1 Mo at 1.68 to 1.69 Å and 1 K at 2.67 to 2.95 Å. O6, O7 and O8 have 3 Mo (2 at 1.90 to 1.95 and 1 at 2.27 to 2.34 Å, the nearest two 145 to 161° apart). O9 has 1 Mo at 1.66 Å and 2 K at 2.87 and 2.94 Å. O10 has 1 Mo at 1.67 Å and 2 K at 2.88 and 3.27 Å. O11 has 3 Mo (1 at 1.94, 1 at 2.02 and 1 at 2.40 Å, the nearest two 106° apart) and 1 K at 2.85 Å. The shortest Mo–Mo distance is 3.16 Å and K–Mo 3.92 Å.", "Formation energy: −2.068 eV per atom, from bcc K (space group Im-3m), bcc Mo (space group Im-3m) and O₂ molecules.", "Magnetism: ferromagnetic, with a net moment of 1.00 μB per formula unit (μ₀M = 0.019 T). The pairs that O bridges at over 140° are Mo–O–Mo at 3.65 Å (160°) and 3.83 Å (161°). The moments within atomic spheres, whose radii are about 0.4 of each atom's shortest bond and so grow with it, are Mo2 0.19, Mo3 −0.07, O1 0.06, O2 −0.09, O10 −0.03 μB. r²SCAN gives smaller moments or none. These came from a start with parallel high spins in r²SCAN0, which ended 8 meV per atom below its run from r²SCAN's state, before any atom moved. Opposed spins of that size weren't tried, so they may lie lower. r²SCAN0 didn't give both parallel and opposed spins in states that can be compared, so no energy between orders is given.", "r²SCAN had relaxed the crystal to 14.21 Å³ per atom.", "The first relaxation, in r²SCAN, ended with no gap, so r²SCAN0 was also started from the starting structure. That start ended within 4 meV per atom of the first, which is too near to rank them on these k-meshes. The first one's result is given.", "Band gap (r²SCAN0): not settled. The run ends with no gap, but an unscreened hybrid keeps a slight overlap of bands that its start had, so a gap of a few tenths of an eV isn't ruled out."]}, "run_times": {"this_calculation": ["The learned potential PET-MAD, first guess at the structure, which DFT may not use (43 atoms): 21 s on 4 vCPUs (AMD EPYC).", "r²SCAN single point, 30 runs (43 atoms): from 12 s (36 k-points, light settings) to 1.9 min (147 k-points, spin-polarised) on 16 vCPUs, summing to 23 min.", "r²SCAN single point, 2 runs (43 atoms, 12 k-points): 11 to 13 s each on 4 vCPUs (AMD EPYC).", "r²SCAN relaxation (43 atoms, 72 k-points, 6 steps): 63 s on 16 vCPUs (Intel Xeon).", "r²SCAN+U single point, 30 runs (43 atoms): from 12 s (10 k-points, spin-polarised, light settings) to 3.2 min (147 k-points, spin-polarised) on 16 vCPUs, summing to 25 min.", "r²SCAN+U search for the lowest filling of the orbitals, 4 runs (43 atoms, 6 k-points, spin-polarised, light settings): 22 s to 7.7 min each on 4 vCPUs (AMD EPYC), summing to 13 min.", "r²SCAN0 single point, 4 runs (43 atoms, 12 k-points): 5.2 to 13 min each on 16 vCPUs, summing to 35 min.", "r²SCAN0 single point, 4 runs (43 atoms): from 5.9 min to 13 min (both of those: 12 k-points, spin-polarised) on 32 vCPUs (Intel Xeon), summing to 38 min.", "r²SCAN0 single point, 2 runs (43 atoms, 12 k-points, spin-polarised): 90 s to 1.8 min each on 32 vCPUs.", "PBEsol+U single point, 2 runs (43 atoms, 6 k-points, spin-polarised): 16 to 19 s each on 4 vCPUs (AMD EPYC).", "r²SCAN0 relaxation, 2 runs (43 atoms, 12 k-points, spin-polarised, 7 steps): 3.0 to 4.1 min each on 32 vCPUs.", "r²SCAN0 relaxation, 2 runs (43 atoms, 12 k-points): 34 min (7 steps) and 46 min (9 steps) on 16 vCPUs (Intel Xeon).", "r²SCAN+U single point, 2 runs (43 atoms, 36 k-points, spin-polarised, light settings): 89 s to 9.7 min each on 16 vCPUs.", "r²SCAN single point with band energies (43 atoms, 100 k-points, bands at 112 k-points): 65 s on 16 vCPUs (Intel Xeon).", "Together these used 74 vCPU-hours."]}}